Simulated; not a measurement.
{"property": "core-level binding energies and their shifts (XPS)", "surface": "bare cubic TaN(100), distorted", "species": "CF3COOH (trifluoroacetic acid), adsorbed whole. 2 of its O are each bonded to 1 Ta of the surface; 1 of its C is bonded to 1 Ta of the surface.", "series": ["Core levels after adsorption of the carboxylic acids, RCOOH, on bare cubic TaN(100), distorted, changing the group R", "Core levels after adsorption of CF3COOH on the bare (100) faces of cubic nitrides and carbides, changing the compound"], "slab": "The slab was cut from the bulk crystal, with 3 atomic layers. The lowest is held at the bulk's places. The best arrangements from annealing with the learned potential PET-MAD-S were at most 0.01 eV lower in DFT. Here its cell has 48 Ta, 48 N, 2 O, 2 C, 3 F and H in all, on 1.54 nm², which makes 0.65 of the added species per nm². Real cubic TaN has vacancies. This perfect, thin slab distorts, which lifts one top N in four and lowers the energy by about 0.17 eV for each top Ta. That pattern is this cell's, not a measured one, and an adsorbate can change it. The clean face is metastable, as a rearranged form of a slab of 64 atoms lies about 0.9 eV lower in r²SCAN+rVV10.", "definition": "A binding energy is the energy that takes one electron out of that atom's core shell, with the other electrons relaxed and the nuclei held, as in the main line of an X-ray photoelectron spectrum (XPS). It counts from the Fermi level. For a shift from a gas, the clean face's work function is added. A shift is this line less the other, so that a positive one is a higher binding energy. Its initial-state part is the change in the depth of the shell's Kohn–Sham level without a hole, and its final-state part is the rest, which is negative where the hole is better screened. Satellites, multiplets and vibrations are left out.", "method": "Plane-wave PAW DFT in VASP 6.6.1, in r²SCAN, RPBE and PBEsol, all on that one structure, with a cutoff of 450 eV, real-space projectors, Gaussian smearing of 0.15 eV, a Γ-centred 3×3 mesh, and the Coulomb kernel cut off across the vacuum. The PAW files are Ta_pv, N_GW, O, C, F and H. Each energy is the difference of two self-consistent total energies, with and without the hole (ΔSCF). The hole is spherical and has no spin, and the rest of the core is frozen. The runs have no spin. The electron goes to the Fermi level. Our own classical correction, for a charge and its mirror image with the calculated dipole, takes out the repulsion of the hole's periodic images. Charges are Bader's, from critic2, and count the hole's own. They're only a rough guide to a shift, since a hole makes its atom's basin swell, and the border between two atoms of one element moves easily. So a species' gain of Bader electrons overstates what the hole draws from the slab, most of all where its atom is bonded to the surface. A bond here is a distance within about 0.4 Å of the sum of two covalent radii.", "scale": "The calculation gives only differences, so each functional is made to match one measured line of each element, which no shift depends on: O 1s at 539.9 eV in H2O gas (as given by Ozaki et al., 2016); C 1s at 290.84 eV in CH4 gas (as given by Wang and Chong, 2025); F 1s at 694.31 eV in HF gas (as given by Beach, 1985); Ta 4f7/2 at 21.6 eV from the Fermi level in tantalum (as given by the X-Ray Data Booklet); N 1s at 405.52 eV in NH3 gas (as given by Jana and Herbert, 2023).", "known_errors": "Our lab check was on faces of metals, clean and with atoms or small molecules. r²SCAN missed 19 measured shifts of the substrate's own top atoms by 0.07 eV on average, or 20% of their mean size (RPBE by 0.06 eV and PBEsol by 0.06 eV), and by 0.1 at most, and had the right sign in 15 of the 15 of 0.2 eV or more. It missed 34 binding energies by 0.20 eV on average, or 0.05% (RPBE by 0.26 eV and PBEsol by 0.27 eV), and by 0.7 at most. In a change of those from one species or surface to another it missed by 0.29 eV, or 23% of the changes' mean size. That met our own marks. It had no case like this one, with such a species on this sort of substrate, so these values' errors may be larger. The scale of Ta is set in a metallic crystal, and carries over to other materials less well. On such scales r²SCAN's binding energies of gases were off from measurements by -0.1 to +0.1 eV for Sn, -1.2 to -0.3 eV for Ti, -1.1 to -0.3 eV for Cr, +0.3 to +0.4 eV for Fe and +0.2 to +0.9 eV for Co (at most 0.3%), and no other element was tested. A distance between such a line and another element's has that error too, and shifts between like compounds should be surer. On the molecules by which we chose the PAW files, r²SCAN's shifts differed on average from those of all-electron PySCF, whose whole core relaxes, by 0.03 eV for O (2%; 8 molecules; 0.05 eV in the final-state part alone), 0.05 eV for C (1%; 10 molecules; 0.03 eV in the final-state part alone), 0.03 eV for F (3%; 8 molecules; 0.01 eV in the final-state part alone), 0.19 eV for Ta (6%; 3 molecules; 0.07 eV in the final-state part alone) and 0.04 eV for N (1%; 8 molecules; 0.02 eV in the final-state part alone). In tests on Al, Cu or Ru, a line moved by 0.02 eV on average and 0.07 at most with the holes twice as far apart, at the same coverage (6 holes, in PBEsol); by 0.01 eV on average and 0.02 at most with a finer k-mesh (6 holes, in PBEsol); by 0.04 eV on average and 0.14 at most with a cutoff of 600 eV and exact projectors (6 holes, in r²SCAN). At the top of a tall species the holes' distance moved one by 0.11 eV. No thicker slab of a metal was tested. No shift of a surface species from a free molecule was checked against measurements, and such a one also has the error of the face's vacuum level. The lines are for this coverage, and include the field of the species in the other cells. In three PBEsol tests outside metals, a quarter of the coverage moved a line by 0.14 to 0.37 eV, or 14 to 27% of the species' change to the vacuum level. A line also depends on its structure: bonds 0.02 Å shorter moved one molecule's Hf 4f by 0.22 eV.", "substrate": {"about": "Its own lines are of a hole in a supercell of 128 atoms of the bulk crystal, at the slab's calculated lattice. The scales' crystals have lattices of their own, so even a pure metal's line can differ a little from the one that sets its scale.", "doubt": "Ta's levels in the clean slab's middle lie 0.8 eV higher than the bulk's, from the Fermi level in r²SCAN. So the slab is probably too thin, or too distorted, and its lines and shifts may be off by as much.", "binding_energy_eV": {"Ta 4f7/2": {"r²SCAN": 24.02, "RPBE": 23.92, "PBEsol": 23.89}, "N 1s": {"r²SCAN": 398.42, "RPBE": 398.45, "PBEsol": 398.64}}, "clean_face's_work_function_eV": {"r²SCAN": 3.28, "RPBE": 3.18, "PBEsol": 3.49}, "work_function_with_the_species_in_r²SCAN_eV": 3.81}, "lines": [{"line": "O 1s", "atom": "O1", "which_is": "O in CF3COOH, bonded to C, and to Ta of the surface", "atoms_like_it_with_itself": 1, "bond_lengths_ang": {"C": [1.4], "surface Ta": [2.03]}, "height_over_the_clean_face's_outermost_heavy_atom_ang": 1.4, "binding_energy_eV": {"r²SCAN": 531.19, "RPBE": 531.14, "PBEsol": 531.25}, "shifts": [{"from": "free CF3COOH's O bonded to C", "eV": {"RPBE": -4.96, "PBEsol": -4.74}, "initial-state_part_in_r²SCAN_eV": -1.5, "final-state_part_in_r²SCAN_eV": -3.49}], "in_r²SCAN": {"bader_charge_without_and_with_the_hole_e": [-1.16, -0.72], "species'_gain_of_bader_electrons_with_the_hole": 0.49, "correction_for_the_hole's_images_already_included_eV": -0.02}}, {"line": "C 1s", "atom": "C2", "which_is": "C in CF3COOH, bonded to 2 O and C, and to Ta of the surface", "atoms_like_it_with_itself": 1, "bond_lengths_ang": {"O": [1.4, 1.52], "C": [1.52], "surface Ta": [2.27]}, "height_over_the_clean_face's_outermost_heavy_atom_ang": 1.4, "binding_energy_eV": {"r²SCAN": 286.91, "RPBE": 286.79, "PBEsol": 286.89}, "shifts": [{"from": "free CF3COOH's C bonded to 2 O and C", "eV": {"r²SCAN": -6.21, "RPBE": -6.05, "PBEsol": -5.86}, "initial-state_part_in_r²SCAN_eV": -2.64, "final-state_part_in_r²SCAN_eV": -3.57}], "in_r²SCAN": {"bader_charge_without_and_with_the_hole_e": [0.71, -0.06], "species'_gain_of_bader_electrons_with_the_hole": 0.59, "correction_for_the_hole's_images_already_included_eV": -0.02}}, {"line": "F 1s", "atom": "F3", "which_is": "F in CF3COOH, bonded to C", "atoms_like_it_with_itself": 3, "bond_lengths_ang": {"C": [1.35]}, "height_over_the_clean_face's_outermost_heavy_atom_ang": 2.8, "binding_energy_eV": {"r²SCAN": 688.14, "RPBE": 688.0, "PBEsol": 687.94}, "shifts": [{"from": "free CF3COOH's F bonded to C", "eV": {"r²SCAN": -3.16, "RPBE": -3.18, "PBEsol": -3.1}, "initial-state_part_in_r²SCAN_eV": -1.25, "final-state_part_in_r²SCAN_eV": -1.91}], "in_r²SCAN": {"bader_charge_without_and_with_the_hole_e": [-0.68, 0.04], "species'_gain_of_bader_electrons_with_the_hole": 0.33, "range_of_the_like_atoms'_initial-state_shifts_from_this_one_eV": [-0.05, 0.04], "correction_for_the_hole's_images_already_included_eV": -0.1}}, {"line": "O 1s", "atom": "O4", "which_is": "O in CF3COOH, bonded to H and C, and to Ta of the surface", "atoms_like_it_with_itself": 1, "bond_lengths_ang": {"H": [0.97], "C": [1.52], "surface Ta": [2.41]}, "height_over_the_clean_face's_outermost_heavy_atom_ang": 1.5, "binding_energy_eV": {"r²SCAN": 533.35, "RPBE": 533.21, "PBEsol": 533.26}, "shifts": [{"from": "free CF3COOH's O bonded to H and C", "eV": {"r²SCAN": -4.74, "RPBE": -4.77, "PBEsol": -4.57}, "initial-state_part_in_r²SCAN_eV": -1.57, "final-state_part_in_r²SCAN_eV": -3.17}], "in_r²SCAN": {"bader_charge_without_and_with_the_hole_e": [-1.16, -0.77], "species'_gain_of_bader_electrons_with_the_hole": 0.49, "correction_for_the_hole's_images_already_included_eV": -0.02}}, {"line": "C 1s", "atom": "C5", "which_is": "C in CF3COOH, bonded to 3 F and C", "atoms_like_it_with_itself": 1, "bond_lengths_ang": {"F": [1.34, 1.35, 1.35], "C": [1.52]}, "height_over_the_clean_face's_outermost_heavy_atom_ang": 2.7, "binding_energy_eV": {"r²SCAN": 292.0, "RPBE": 291.68, "PBEsol": 291.68}, "shifts": [{"from": "free CF3COOH's C bonded to 3 F and C", "eV": {"r²SCAN": -3.85, "RPBE": -3.86, "PBEsol": -3.75}, "initial-state_part_in_r²SCAN_eV": -1.59, "final-state_part_in_r²SCAN_eV": -2.26}], "in_r²SCAN": {"bader_charge_without_and_with_the_hole_e": [1.76, 0.8], "species'_gain_of_bader_electrons_with_the_hole": 0.5, "correction_for_the_hole's_images_already_included_eV": -0.06}}, {"line": "Ta 4f7/2", "atom": "Ta6", "which_is": "surface Ta bonded to 5 N, and to C of the species", "atoms_like_it_with_itself": 1, "bond_lengths_ang": {"N": [2.21, 2.23, 2.27, 2.3, 2.3], "species C": [2.27]}, "height_over_the_clean_face's_outermost_heavy_atom_ang": -0.6, "binding_energy_eV": {"r²SCAN": 23.56, "RPBE": 23.42, "PBEsol": 23.37}, "shifts": [{"from": "the substrate's own line", "eV": {"r²SCAN": -0.46, "RPBE": -0.5, "PBEsol": -0.52}, "initial-state_part_in_r²SCAN_eV": -0.61, "final-state_part_in_r²SCAN_eV": 0.15}], "in_r²SCAN": {"bader_charge_without_and_with_the_hole_e": [1.83, 1.32], "correction_for_the_hole's_images_already_included_eV": 0.0}}, {"line": "Ta 4f7/2", "atom": "Ta7", "which_is": "surface Ta bonded to 5 N, and to O of the species", "atoms_like_it_with_itself": 2, "bond_lengths_ang": {"N": [2.19, 2.21, 2.21, 2.23, 2.23], "species O": [2.41]}, "height_over_the_clean_face's_outermost_heavy_atom_ang": -0.6, "binding_energy_eV": {"r²SCAN": 24.13, "RPBE": 23.97, "PBEsol": 23.93}, "shifts": [{"from": "the substrate's own line", "eV": {"r²SCAN": 0.11, "RPBE": 0.05, "PBEsol": 0.04}, "initial-state_part_in_r²SCAN_eV": 0.03, "final-state_part_in_r²SCAN_eV": 0.08}], "in_r²SCAN": {"bader_charge_without_and_with_the_hole_e": [1.95, 1.45], "correction_for_the_hole's_images_already_included_eV": 0.0}}], "agreement_of_the_functionals": {"shifts_whose_sign_they_agree_on": 6, "shifts_whose_sign_they_disagree_on": 0, "other_shifts_within_0.1_eV_of_zero_in_one_or_more": 1, "their_mean_span": "0.16 eV, or 5% of the shifts' mean size"}, "clean_face's_top_atoms'_binding_energies_in_r²SCAN_eV": ["Ta bonded to 5 N, 0.7 Å deep: 23.85"], "structure": {"about": "In Å, with z along the outward normal. The atoms with lines are numbered, and the rest of the species and the slab's nearest atoms follow.", "cell_ang": [[12.409, 0.0, 0.0], [0.0, 12.409, 0.0], [0.0, 0.0, 19.0]], "atoms": ["O1 0.00 0.00 0.00", "C2 -0.16 -1.39 0.01", "F3 0.31 -3.28 1.36", "O4 -1.62 -1.77 0.10", "C5 0.43 -1.94 1.29", "Ta6 0.51 -2.17 -2.01", "Ta7 -2.64 -2.30 -2.02", "F -0.16 -1.44 2.41", "F 1.74 -1.65 1.38", "H -2.04 -1.23 0.78", "Ta 0.51 0.67 -1.85", "N -2.73 -2.10 -4.21", "N 2.16 -0.75 -1.67", "N -4.17 -3.78 -1.43", "N -1.19 -0.64 -2.20", "N 2.01 -3.82 -1.79", "N -4.16 -0.67 -1.80", "N -1.03 -3.84 -1.96", "N 0.62 -2.40 -4.30", "Ta 1.89 -0.68 -3.98", "Ta -4.09 -3.79 -4.06", "Ta -2.71 -5.21 -2.09", "Ta -5.57 -2.30 -2.10", "Ta -1.14 -3.68 -4.17", "Ta -0.96 -0.83 -4.25", "Ta 3.53 -2.29 -2.14", "Ta -4.34 -0.69 -4.14", "Ta 2.22 -3.81 -4.13", "Ta -2.77 1.00 -2.13", "N -1.10 2.41 -1.97", "Ta 0.62 -5.48 -2.09", "N 1.95 2.37 -1.76"]}, "run_times": ["the ground state of a slab in VASP, in PBEsol and then RPBE and then r²SCAN (104 atoms): 2,445 s on 16 vCPUs (Intel Xeon).", "a core hole of a slab in VASP, in PBEsol and then RPBE and then r²SCAN, 7 runs (104 atoms): 1,779 to 3,715 s each on 16 vCPUs (AMD EPYC, Intel Xeon)."]}